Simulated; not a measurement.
{"formula": "Hf2ZrN", "space_group": "Cmmm", "property": "phonon-limited electrical resistivity", "method": {"name": "Harmonic phonons and their coupling to the electrons by linear response in PBEsol, with spin–orbit coupling, and then the Boltzmann equation, whose result our own script scales to the converged plasma energy", "program": "dft", "known_error": "In our tests on 16 heavy metals it gave 0.6 to 1.3 times the measured resistivities, and typically 0.85 times."}, "notes": ["Hf and Zr are ordered here on sites with like surroundings, over which a real sample may mix them at random. The resistivity is the ordered model's. Scattering by disorder is left out, and can far outweigh the phonons', so the disordered alloy's may be many times higher.", "The mesh of phonons stands for a supercell 11 Å wide. The electrons' smearing of 0.4 eV, with which the phonons were calculated, can hide a weak charge-density wave. For the sums over the Fermi surface, the phonons and their coupling were interpolated onto a much denser mesh.", "The resistivity that is given without an axis is the inverse of the conductivity's mean over directions, the mean free path is a mean too, and the plasma energy a root mean square.", "In our tests on 19 superconductors, which were without spin–orbit coupling, λ in PBEsol missed the value inferred from experiment by a factor of 1.4 on average.", "It's in PBEsol since we don't run r²SCAN's linear response with spin–orbit coupling."], "caution": "Some of these results are doubtful; see the notes after them.", "structure": {"cell": {"a": 4.859, "b": 9.08, "c": 3.2}, "sites": [["Hf", "4i", 0, 0.1615, 0], ["Zr", "2c", 0.5, 0, 0.5], ["N", "2d", 0, 0, 0.5]], "relaxed_in": "r²SCAN", "starting_structure": "a calculated one, made by putting other elements into a structure from the Materials Project or the Crystallography Open Database and relaxing it with the learned potential PET-OMat"}, "values": {"resistivity_300K_microohm_cm": 23, "resistivity_by_axis_300K_microohm_cm": {"a": 30, "b": 23, "c": 18}, "resistivity_rise_300K_percent_per_K": 0.39, "resistivity_77K_microohm_cm": 3.1, "resistivity_of_8nm_wire_along_best_of_three_axes_300K_microohm_cm": 33, "current_weighted_mean_free_path_300K_nm": 8.9, "drude_lifetime_300K_fs": 17, "electronic_thermal_conductivity_by_wiedemann_franz_300K_W_per_m_K": 32, "plasma_energy_eV": 3.6, "plasma_energy_by_axis_eV": {"a": 2.9, "b": 3.5, "c": 4.2}, "root_mean_square_fermi_speed_1e6_m_per_s": 0.47, "states_of_both_spins_at_fermi_level_per_eV_per_atom": 0.38, "electron_phonon_coupling_lambda": 0.25, "transport_electron_phonon_coupling": 0.29, "phonon_energy_below_which_half_of_the_transport_coupling_lies_meV": 20, "phonon_energy_below_which_half_of_the_resistivity_at_77K_lies_meV": 16}, "ground_state": {"method": "r²SCAN", "program": "dft", "energy_above_hull_meV_per_atom": 6, "magnetic_order": "none"}, "notes_on_the_results": {"notes": ["The values aren't for the structure given, but for the one to which it relaxes again in PBEsol without spin–orbit coupling, where its volume is 2.6% smaller.", "In μΩ cm, the resistivity is 1207 times the transport coupling, λ_tr, over the square of the plasma energy in eV, times 0.90 for how fully 300 K excites the phonons, and times 0.94 for the rest: the current favours the states that scatter least, and the bands change within kT of the Fermi level. The rise with temperature and the value at 77 K are by Ziman's formula, which at 77 K lay 10 to 80% above the full Boltzmann equation in our tests.", "The wire is a square one along c, the best of three directions at right angles, whose walls scatter every electron diffusely. Wires in other directions may differ: in our two tests on cubic metals, they gave up to 7% more in NiAl, and about twice as much in ReO₃.", "The mean free path isn't scaled to the converged plasma energy, and its convergence with the mesh for the Fermi surface wasn't checked. With an eighth of the points on the mesh for the Fermi surface, the resistivity comes out 1% lower, and the wire's differs by 1%. The full mesh's density of states is within 3% of the converged one. The phonons' own mesh wasn't refined. At q = (0.5, 0.5, 0) and q = (0.5, 0.5, 0.5) in the reciprocal axes of the cell that is given, where a distortion would double the primitive cell, the phonons are merely interpolated, so an instability there could be missed."]}, "run_times": {"this_property": ["PBEsol single point (4 atoms, 120 k-points): 5 s on 4 vCPUs (Intel Xeon Platinum 8488C).", "PBEsol relaxation, 2 runs (4 atoms, 6 steps): 14 s (540 k-points) and 49 s (3,000 k-points) on 4 vCPUs (Intel Xeon).", "PBEsol+SOC DFPT electron–phonon coupling with its ground state, Boltzmann resistivity and Eliashberg equations (4 atoms, 648 k-points, 24-point q-mesh, 12,288-point fine k- and q-mesh): 37 min on 60 vCPUs (AMD EPYC).", "Together these used 37 vCPU-hours."]}}